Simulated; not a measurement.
{"step": "Si3H8* + Cl* → SiH3SiH2SiH2* + HCl*", "face": "CoSi(100)", "about": "Part of a network of reactions for the thermal atomic layer deposition of CoSi on itself. The slab was cut from the crystal at rev-vdW-DF2's lattice (a = 4.419 Å), and is 7.5 Å thick, with its lowest 50% of atoms held and Co and Si outermost. In rev-vdW-DF2 it had the lowest surface energy, by only 1 to 3%, of 29 endings of 6 low-index faces that aren't polar, each in its smallest cell, at chemical potentials midway between those of the film's equilibria with its two neighbouring solids. In rev-vdW-DF2's tests of this slab with Cl, CO and an adatom, a finer k-mesh than the energies' moved an energy of adsorption by up to 0.008 eV (0.5%), a wider cell (where the site was the same) by 0.005 eV (0.3%), and more held layers by 0.01 eV (0.7%), where the percentages are of those energies' mean size. The clean slab has no moment in rev-vdW-DF2, but r²SCAN+rVV10 has a magnetic state that is 20 meV an atom lower, which isn't used.", "method": "Plane-wave PAW DFT in our DFT code. rev-vdW-DF2 made the structures and vibrations, from starts that learned potentials proposed, and r²SCAN+rVV10, optB88-vdW and RPBE are single points on those structures. optB88-vdW is close kin to rev-vdW-DF2, so their agreement shows little, and RPBE has no dispersion, so it binds large fragments too weakly. A star marks what is adsorbed. Each fragment is alone in its cell on a clean face, where a film that grows is crowded and rough. Energies are electronic, with no zero-point energy unless they say so. The slab is Co48Si48, with its lowest 48 atoms held, in a cell of 1.17 nm² by 25 Å, with a dipole correction. Its k-mesh is 2×2 shifted for structures and 3×3 for energies, which are extrapolated from a Gaussian smearing of 0.2 eV. Each energy had a search for lower electronic states. rev-vdW-DF2's also tested for a magnet, and the other methods have spin only where it found one. Wavenumbers are with the slab held still, so by the reduced mass the stretch of a bond to one of its atoms is too low, by up to about half where that atom is much the lighter. Reactants and products are each at their lowest found, and apart, from runs that aren't among those timed here. For a metal complex that any cycle doses, a whole silane, H2, O2, O3 and N2O, that is only among the forms in which it lands from the gas. Atoms count as bonded within 1.22 times the sum of their covalent radii plus 0.1 Å, and hollows of different stacking aren't told apart.", "search": "The learned potential PET-MAD began 18 scans and 40 guesses with the bonds half made, and refined the lowest, which it also tried at 24 other places. Another learned potential climbed from 32 copies of the lowest tops. DFT tried 3 of the lowest paths, and a lower one may exist. Moves between sites and conformers are taken to be faster than the step. One calculator jumped between all these structures, which is the likely cause of any warning on its trajectory's energy.", "known_errors": ["Against 15 barriers of small molecules on Ru, Rh, Ir and NiAl, derived from measurements (three are those of functionals that match molecular beams, one of them RPBE), the mean absolute error was 0.41 eV (46% of the mean size) in rev-vdW-DF2, 0.50 (55%) in r²SCAN+rVV10, 0.35 (39%) in optB88-vdW and 0.16 (18%) in RPBE. On average rev-vdW-DF2 put the 7 from the gas 0.56 eV (77%) too low, the 5 splittings on the surface 0.29 eV (31%) too low and the 3 recombinations 0.28 eV (22%) too high. In rev-vdW-DF2, 29 differences between them of over 0.2 eV (0.87 on average) were 58% off, and 86% had the right sign. So rev-vdW-DF2 missed our pass mark (0.2 eV and 25%, with differences under 50% off and 85% right in sign). RPBE met it. Trends between faces are barely tested. No measured case had a halogen, a precursor or a large ligand, or was on Mo or a silicide.", "A random 162 steps were searched again on PET-MAD alone, about three times as hard and from another seed. In rev-vdW-DF2 its top was over 0.1 eV lower (about 14% of a typical barrier) in 24, and that much higher in 11. Only 10 of the lower ones were converged saddles that lead to the products, and those were at most 0.5 eV lower.", "As a test of the program alone, VASP made r²SCAN+rVV10 single points on the same structures for 1099 steps of smaller fragments without spin. Its barriers differed from our DFT code's by a mean 0.004 eV (0.6% of their mean size), and by at most 0.03."], "outcome": "The top is a saddle that was converged on DFT's forces, with a negative curvature along its mode. DFT relaxations from its two sides gave the structures before and after it. Those could stop at 0.05 eV/Å, so either may be a shelf and no true minimum.", "top_above_the_reactants_eV": {"rev-vdW-DF2": 1.16, "r²SCAN+rVV10": 1.35, "optB88-vdW": 1.15, "RPBE": 1.2, "range": "0.20 eV, 16% of their mean size (0.20 eV without RPBE)"}, "rates": {"about": "By transition-state theory, at kT/h over the highest in free energy of the top and the two sides, with no tunnelling, diffusion or count of equivalent paths. Where two fragments meet, a constant is per site, and is to be multiplied by both coverages. The adsorbate's atoms vibrate harmonically on a rigid slab, with imaginary modes and those under 50 cm⁻¹ raised to that, which understates the entropy of what is loosely bound.", "°C": [200, 300, 400], "forward": {"rev-vdW-DF2_zero_point_change_to_the_top_eV": -0.1, "rev-vdW-DF2_prefactor_over_the_top_at_300_°C_per_s": "8.2e+12", "log10_rate_constant_per_s": {"rev-vdW-DF2": [1.6, 3.6, 5.0], "r²SCAN+rVV10": [-0.5, 1.9, 3.6], "optB88-vdW": [1.6, 3.6, 5.1], "RPBE": [1.1, 3.2, 4.7], "range": [2.1, 1.7, 1.5], "range_without_RPBE": [2.1, 1.7, 1.5]}}, "backward": {"rev-vdW-DF2_zero_point_change_to_the_top_eV": -0.09, "rev-vdW-DF2_prefactor_over_the_top_at_300_°C_per_s": "2.8e+12", "log10_rate_constant_per_s": {"rev-vdW-DF2": [7.5, 8.4, 9.0], "r²SCAN+rVV10": [5.2, 6.5, 7.4], "optB88-vdW": [9.1, 9.7, 10.1], "RPBE": [7.4, 8.3, 9.0], "range": [3.9, 3.2, 2.7], "range_without_RPBE": [3.9, 3.2, 2.7]}}}, "in_rev-vdW-DF2": {"apart": {"Si3H8*": "Si to 1 Co; H to 1 Co (×3); Si to 1 Co and 1 Si (×2)", "Cl*": "Cl to 1 Co and 1 Si", "HCl*": "Cl to 1 Co", "SiH3SiH2SiH2*": "Si to 2 Co and 2 Si; H to 1 Co (×3); Si to 1 Co and 1 Si (×2)"}, "along_the_path": {"before": {"eV_against_the_top_on_the_structures_mesh": -1.05, "parting_Si1–H2_Å": 1.85, "forming_H2–Cl12_Å": 4.49, "bonded": "Si to 1 Co; H to 1 Co (×3); Si to 1 Co and 1 Si (×2); Cl to 1 Co and 1 Si"}, "top": {"eV_against_the_top_on_the_structures_mesh": 0.0, "parting_Si1–H2_Å": 2.75, "forming_H2–Cl12_Å": 1.54, "bonded": "Si to 1 Co; Si to 1 Co and 1 Si (×2); H to 1 Co (×2); Cl to 1 Co"}, "after": {"eV_against_the_top_on_the_structures_mesh": -0.11, "parting_Si1–H2_Å": 3.25, "forming_H2–Cl12_Å": 1.33, "bonded": "Si to 1 Co; Si to 1 Co and 1 Si (×2); H to 1 Co (×2); Cl to 1 Co"}}, "at_the_top": {"bonds_to_the_slab_Å": {"Si1–Co(s)": [2.29], "Si5–Co(s)": [2.29], "Si5–Si(s)": [2.48], "H7–Co(s)": [1.52], "Si8–Co(s)": [2.28], "Si8–Si(s)": [2.41], "H11–Co(s)": [1.55], "Cl12–Co(s)": [2.39]}, "own_bonds_Å": {"Si1–H3": 1.51, "Si1–H4": 1.51, "Si1–Si5": 2.42, "Si5–H6": 1.51, "Si5–H7": 1.84, "Si5–Si8": 2.8, "Si8–H9": 1.49, "Si8–H10": 1.49, "Si8–H11": 1.76, "H2–Cl12": 1.54}, "bader_charge_e": -0.08, "bader_charges_e": {"Si1": 1.49, "Si5": 0.83, "Si8": 1.66, "Cl12": -0.41}, "work_function_eV": {"clean": 4.79, "with_it": 4.99}, "d_band_centre_of_the_bonded_atoms_when_clean_eV": -1.05, "largest_move_of_a_slab_atom_Å": 0.18, "wavenumbers_cm-1": "745i 78 86 88 137 148 166 233 247 248 287 308 375 377 401 416 458 526 590 596 607 622 637 668 840 860 885 893 971 1734 1832 2036 2049 2060 2132 2151", "structure_Å": "Si1 0.00 0.00 2.11; H2 -1.70 -2.04 1.44; H3 0.95 -0.85 2.93; H4 -1.10 0.38 3.07; Si5 1.30 2.03 1.95; H6 1.75 2.51 3.31; H7 3.01 2.56 1.50; Si8 -0.14 4.43 2.07; H9 0.98 4.92 2.92; H10 -1.29 3.95 2.90; H11 -0.65 6.03 1.53; Cl12 -2.73 -3.00 2.09; Co(s) -0.58 -0.84 0.07; Si(s) 0.42 3.30 0.01; Co(s) 2.58 2.24 0.07; Co(s) -0.57 5.48 0.09; Co(s) -3.63 -3.86 0.05"}}, "run_times": ["a search for a fragment's poses with the learned potential PET-MAD (107 atoms): 1,563 s on 16 vCPUs (AMD EPYC).", "a search for a step's saddles with the learned potential PET-MAD (108 atoms): 1,696 s on 16 vCPUs (AMD EPYC).", "rev-vdW-DF2 search for a saddle and its ends in our DFT code, with the learned potential PET-MAD choosing the steps, 2 runs (108 atoms): 589 to 1,536 s each on 16 vCPUs (AMD EPYC).", "rev-vdW-DF2 relaxation of a slab in our DFT code (96 atoms): 26 s on 16 vCPUs (AMD EPYC).", "rev-vdW-DF2 single point on a slab in our DFT code, with a search for lower electronic states, 3 runs (96 to 108 atoms): 18 to 708 s each on 16 vCPUs (AMD EPYC).", "r²SCAN+rVV10 single point on a slab in our DFT code, with a search for lower electronic states, 2 runs (96 to 108 atoms): 173 to 188 s each on 16 vCPUs (AMD EPYC).", "optB88-vdW single point on a slab in our DFT code, with a search for lower electronic states, 2 runs (96 to 108 atoms): 42 to 48 s each on 16 vCPUs (AMD EPYC).", "RPBE single point on a slab in our DFT code, with a search for lower electronic states, 2 runs (96 to 108 atoms): 36 to 59 s each on 16 vCPUs (AMD EPYC).", "searches for saddles and their ends with a learned potential, and not DFT (108 atoms): 20 s on one shared H100.", "rev-vdW-DF2 force constants of an adsorbate by finite differences in our DFT code, 2 runs (108 atoms): 676 to 783 s each on 16 vCPUs (AMD EPYC)."]}